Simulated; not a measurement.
{"formula": "Nb2PtSe2S4", "space_group": "C2/m", "property": "band gap", "method": {"name": "HSE06, without phonons or spin–orbit coupling, but for the values that name the coupling", "program": "dft", "known_error": "In our tests HSE06 closed several narrow gaps, of up to 0.3 eV, and an optical one of 0.75 eV. A zero can also be false where the real crystal has a lower symmetry."}, "notes": ["The calculation keeps the crystal's symmetry, so it could miss a gap that needs orbitals or charges to order, or atoms to pair."], "structure": {"cell": {"a": 12.254, "b": 3.311, "c": 9.965, "beta": 115.24}, "sites": [["Pt", "2a", 0, 0, 0], ["Nb", "4i", 0.3196, 0, 0.7078], ["Se", "4i", 0.0017, 0, 0.2472], ["S", "4i", 0.2093, 0, 0.1247], ["S", "4i", 0.3322, 0, 0.4532]], "relaxed_in": "r²SCAN+rVV10", "starting_structure": "a calculated one from the Open Quantum Materials Database"}, "values": {"band_gap_eV": 0.0, "band_gap_with_spin_orbit_eV": 0.0}, "ground_state": {"method": "r²SCAN+rVV10", "program": "dft", "energy_above_hull_meV_per_atom": 30, "band_gap_eV": 0.0, "band_gap_with_spin_orbit_eV": 0.0, "magnetic_order": "none"}, "notes_on_the_results": {"notes": ["When HSE06 is made self-consistent with spin–orbit coupling, there is still no gap."]}, "run_times": {"this_property": ["HSE06 single point with band energies (9 atoms, 108 k-points, bands at 11 k-points): 4.2 min on 16 vCPUs (AMD EPYC).", "HSE06 single point (9 atoms, 108 k-points): 63 s on 16 vCPUs (AMD EPYC).", "r²SCAN+SOC single point with band energies (9 atoms, 160 k-points, with a search for the band edges over many further k-points): 20 s on 16 vCPUs (AMD EPYC).", "HSE06+SOC single point with band energies (9 atoms, 108 k-points, bands at 4 k-points): 8.9 min on 32 vCPUs (AMD EPYC).", "r²SCAN single point (9 atoms, 54 k-points): 9 s on 4 vCPUs (AMD EPYC).", "r²SCAN single point (9 atoms, 480 k-points): 10 s on 16 vCPUs (AMD EPYC).", "r²SCAN single point with band energies (9 atoms, 288 k-points, bands at 346 k-points): 12 s on 16 vCPUs (AMD EPYC).", "Together these used 6.4 vCPU-hours."]}}